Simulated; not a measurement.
{"property": "core-level binding energies and their shifts (XPS)", "surface": "bare Ru(0001)", "species": "Hf(MeCp)2Me(OMe) (methoxo(methyl)bis(methylcyclopentadienyl)hafnium), after a reaction on the surface. It is split into C13H17HfO (bonded to the surface's Ru) and CH3 (bonded to the surface's Ru). Within the adsorbate 1 Hf–C bond opened.", "structure_from": "r²SCAN+rVV10 in our DFT code relaxed it, after a search with a learned potential. That search was for the whole adsorbate and met this product on the way, so other products may lie lower, and the barrier to it wasn't calculated. In that functional it lies at -2.90 eV from the clean slab and the free adsorbate.", "series": ["Core levels of the products of the adsorption of compounds of Hf on bare Ru(0001), changing the ligands", "Core levels of the products of the adsorption of Hf(MeCp)2Me(OMe) on the close-packed faces of bare metals, changing the metal", "Core levels of the products of the adsorption of Hf(MeCp)2Me(OMe) on the metals, nitrides and oxides that meet in selective deposition, changing the surface", "Core levels of the products of the adsorption of Hf(MeCp)2Me(OMe) on Ru(0001), changing how the surface is ended"], "slab": "The slab was cut from the bulk crystal, with 4 atomic layers. The lowest 2 are held at the bulk's places. Its pattern was then repeated in a wider cell. Here its cell has 100 Ru, Hf, 14 C, 20 H and O in all, on 1.57 nm², which makes 0.63 of the added species per nm².", "definition": "A binding energy is the energy that takes one electron out of that atom's core shell, with the other electrons relaxed and the nuclei held, as in the main line of an X-ray photoelectron spectrum (XPS). It counts from the Fermi level. For a shift from a gas, the clean face's work function is added. A shift is this line less the other, so that a positive one is a higher binding energy. Its initial-state part is the change in the depth of the shell's Kohn–Sham level without a hole, and its final-state part is the rest, which is negative where the hole is better screened. Satellites, multiplets and vibrations are left out.", "method": "Plane-wave PAW DFT in VASP 6.6.1, in r²SCAN, RPBE and PBEsol, all on that one structure, with a cutoff of 450 eV, real-space projectors, Gaussian smearing of 0.15 eV, a shifted 3×3 mesh, and the Coulomb kernel cut off across the vacuum. The PAW files are Ru, Hf_sv_GW, C, H and O. Each energy is the difference of two self-consistent total energies, with and without the hole (ΔSCF). The hole is spherical and has no spin, and the rest of the core is frozen. The runs have no spin. The electron goes to the Fermi level. Our own classical correction, for a charge and its mirror image with the calculated dipole, takes out the repulsion of the hole's periodic images. Charges are Bader's, from critic2, and count the hole's own. They're only a rough guide to a shift, since a hole makes its atom's basin swell, and the border between two atoms of one element moves easily. So a species' gain of Bader electrons overstates what the hole draws from the slab, most of all where its atom is bonded to the surface. A bond here is a distance within about 0.4 Å of the sum of two covalent radii.", "scale": "The calculation gives only differences, so each functional is made to match one measured line of each element, which no shift depends on: Hf 4f7/2 at 14.2 eV from the Fermi level in hafnium (as given by the X-Ray Data Booklet); O 1s at 539.9 eV in H2O gas (as given by Ozaki et al., 2016); C 1s at 290.84 eV in CH4 gas (as given by Wang and Chong, 2025); Ru 3d5/2 at 280 eV from the Fermi level in ruthenium (as given by the X-Ray Data Booklet).", "known_errors": "Our lab check was on faces of metals, clean and with atoms or small molecules. r²SCAN missed 19 measured shifts of the substrate's own top atoms by 0.07 eV on average, or 20% of their mean size (RPBE by 0.06 eV and PBEsol by 0.06 eV), and by 0.1 at most, and had the right sign in 15 of the 15 of 0.2 eV or more. It missed 34 binding energies by 0.20 eV on average, or 0.05% (RPBE by 0.26 eV and PBEsol by 0.27 eV), and by 0.7 at most. In a change of those from one species or surface to another it missed by 0.29 eV, or 23% of the changes' mean size. That met our own marks. It had no case like this one, with such a species on this sort of substrate, so these values' errors may be larger. A transition metal's own line in a compound is less sure: r²SCAN missed 6 measured shifts of Ti, Cr, Fe and Co between gases by 0.45 eV on average, or 18% (HSE06 by 0.30 eV). The scale of Hf is set in a metallic crystal, and carries over to other materials less well. On such scales r²SCAN's binding energies of gases were off from measurements by -0.1 to +0.1 eV for Sn, -1.2 to -0.3 eV for Ti, -1.1 to -0.3 eV for Cr, +0.3 to +0.4 eV for Fe and +0.2 to +0.9 eV for Co (at most 0.3%), and no other element was tested. A distance between such a line and another element's has that error too, and shifts between like compounds should be surer. On the molecules by which we chose the PAW files, r²SCAN's shifts differed on average from those of all-electron PySCF, whose whole core relaxes, by 0.04 eV for Hf (2%; 3 molecules; 0.25 eV in the final-state part alone), 0.03 eV for O (2%; 8 molecules; 0.05 eV in the final-state part alone), 0.05 eV for C (1%; 10 molecules; 0.03 eV in the final-state part alone) and 0.34 eV for Ru (5%; 3 molecules; 0.07 eV in the final-state part alone). In tests on Al, Cu or Ru, a line moved by 0.02 eV on average and 0.07 at most with the holes twice as far apart, at the same coverage (6 holes, in PBEsol); by 0.01 eV on average and 0.02 at most with a finer k-mesh (6 holes, in PBEsol); by 0.04 eV on average and 0.14 at most with a cutoff of 600 eV and exact projectors (6 holes, in r²SCAN). At the top of a tall species the holes' distance moved one by 0.11 eV. No thicker slab of a metal was tested. No shift of a surface species from a free molecule was checked against measurements, and such a one also has the error of the face's vacuum level. The lines are for this coverage, and include the field of the species in the other cells. In three PBEsol tests outside metals, a quarter of the coverage moved a line by 0.14 to 0.37 eV, or 14 to 27% of the species' change to the vacuum level. A line also depends on its structure: bonds 0.02 Å shorter moved one molecule's Hf 4f by 0.22 eV.", "not_calculated": "The lines of 2 further sorts of atom in or beside the species.", "substrate": {"about": "Its own lines are of a hole in a supercell of 96 atoms of the bulk crystal, at the slab's calculated lattice. The scales' crystals have lattices of their own, so even a pure metal's line can differ a little from the one that sets its scale.", "binding_energy_eV": {"Ru 3d5/2": {"r²SCAN": 279.99, "RPBE": 280.0, "PBEsol": 279.99}}, "clean_face's_work_function_eV": {"r²SCAN": 5.05, "RPBE": 4.87, "PBEsol": 5.17}, "work_function_with_the_species_in_r²SCAN_eV": 3.47}, "lines": [{"line": "Hf 4f7/2", "atom": "Hf1", "which_is": "Hf in C13H17HfO, bonded to O and 10 C, and to 2 Ru of the surface", "atoms_like_it_with_itself": 1, "bond_lengths_ang": {"O": [2.03], "C": "2.46 to 2.72", "surface Ru": [2.68, 3.24]}, "height_over_the_clean_face's_outermost_heavy_atom_ang": 2.6, "binding_energy_eV": {"r²SCAN": 15.78, "RPBE": 15.65, "PBEsol": 15.57}, "shifts": [{"from": "free Hf(MeCp)2Me(OMe)'s Hf bonded to O and 11 C", "eV": {"r²SCAN": -0.01, "RPBE": -0.1, "PBEsol": 0.13}, "initial-state_part_in_r²SCAN_eV": 2.37, "final-state_part_in_r²SCAN_eV": -2.38}], "in_r²SCAN": {"bader_charge_without_and_with_the_hole_e": [2.02, 1.74], "species'_gain_of_bader_electrons_with_the_hole": 1.03, "correction_for_the_hole's_images_already_included_eV": 0.0}}, {"line": "O 1s", "atom": "O2", "which_is": "O in C13H17HfO, bonded to C and Hf, and to Ru of the surface", "atoms_like_it_with_itself": 1, "bond_lengths_ang": {"C": [1.41], "Hf": [2.03], "surface Ru": [2.21]}, "height_over_the_clean_face's_outermost_heavy_atom_ang": 2.2, "binding_energy_eV": {"r²SCAN": 531.69, "RPBE": 531.65, "PBEsol": 531.8}, "shifts": [{"from": "free Hf(MeCp)2Me(OMe)'s O bonded to C and Hf", "eV": {"r²SCAN": 0.3, "RPBE": 0.18, "PBEsol": 0.36}, "initial-state_part_in_r²SCAN_eV": 2.62, "final-state_part_in_r²SCAN_eV": -2.32}], "in_r²SCAN": {"bader_charge_without_and_with_the_hole_e": [-1.19, -0.74], "species'_gain_of_bader_electrons_with_the_hole": 0.61, "correction_for_the_hole's_images_already_included_eV": -0.01}}, {"line": "C 1s", "atom": "C3", "which_is": "C in CH3, bonded to 3 H, and to 3 Ru of the surface", "atoms_like_it_with_itself": 1, "bond_lengths_ang": {"H": [1.11, 1.12, 1.12], "surface Ru": [2.22, 2.28, 2.33]}, "height_over_the_clean_face's_outermost_heavy_atom_ang": 1.7, "binding_energy_eV": {"r²SCAN": 284.26, "RPBE": 284.31, "PBEsol": 284.37}, "shifts": [{"from": "free Hf(MeCp)2Me(OMe)'s C bonded to 3 H and Hf", "eV": {"r²SCAN": 1.13, "RPBE": 1.02, "PBEsol": 1.23}, "initial-state_part_in_r²SCAN_eV": 3.81, "final-state_part_in_r²SCAN_eV": -2.68}], "in_r²SCAN": {"bader_charge_without_and_with_the_hole_e": [-0.49, -1.2], "species'_gain_of_bader_electrons_with_the_hole": 0.74, "correction_for_the_hole's_images_already_included_eV": 0.0}}, {"line": "C 1s", "atom": "C4", "which_is": "C in C13H17HfO, bonded to H, 2 C and Hf, and to Ru of the surface", "atoms_like_it_with_itself": 2, "bond_lengths_ang": {"H": [1.13], "C": [1.43, 1.44], "Hf": [2.49], "surface Ru": [2.42]}, "height_over_the_clean_face's_outermost_heavy_atom_ang": 2.5, "binding_energy_eV": {"r²SCAN": 284.47, "RPBE": 284.47, "PBEsol": 284.56}, "shifts": [{"from": "free Hf(MeCp)2Me(OMe)'s C bonded to H, 2 C and Hf (the mean of 4 such atoms, at 289.76 eV in r²SCAN, which lie from 289.61 to 289.86)", "eV": {"r²SCAN": -0.24, "RPBE": -0.34, "PBEsol": -0.13}, "initial-state_part_in_r²SCAN_eV": 2.1, "final-state_part_in_r²SCAN_eV": -2.34}], "in_r²SCAN": {"bader_charge_without_and_with_the_hole_e": [-0.32, -1.3], "species'_gain_of_bader_electrons_with_the_hole": 0.7, "range_of_the_like_atoms'_initial-state_shifts_from_this_one_eV": [0.0, 0.11], "correction_for_the_hole's_images_already_included_eV": -0.01}}, {"line": "C 1s", "atom": "C5", "which_is": "C in C13H17HfO, bonded to 3 H and O", "atoms_like_it_with_itself": 1, "bond_lengths_ang": {"H": [1.09, 1.09, 1.1], "O": [1.41]}, "height_over_the_clean_face's_outermost_heavy_atom_ang": 3.0, "binding_energy_eV": {"r²SCAN": 286.21, "RPBE": 286.12, "PBEsol": 286.04}, "shifts": [{"from": "free Hf(MeCp)2Me(OMe)'s C bonded to 3 H and O", "eV": {"r²SCAN": -0.47, "RPBE": -0.63, "PBEsol": -0.49}, "initial-state_part_in_r²SCAN_eV": 1.77, "final-state_part_in_r²SCAN_eV": -2.24}], "in_r²SCAN": {"bader_charge_without_and_with_the_hole_e": [0.47, -0.58], "species'_gain_of_bader_electrons_with_the_hole": 0.57, "correction_for_the_hole's_images_already_included_eV": -0.01}}, {"line": "C 1s", "atom": "C6", "which_is": "C in C13H17HfO, bonded to H, 2 C and Hf", "atoms_like_it_with_itself": 6, "bond_lengths_ang": {"H": [1.08], "C": [1.4, 1.43], "Hf": [2.51]}, "height_over_the_clean_face's_outermost_heavy_atom_ang": 4.2, "doubt": "The hole draws much of an electron from the slab, although it lies over 4 Å above the surface. That state may be weak in a spectrum, whose main line would then lie higher.", "binding_energy_eV": {"r²SCAN": 284.67, "RPBE": 284.63, "PBEsol": 284.68}, "shifts": [{"from": "free Hf(MeCp)2Me(OMe)'s C bonded to H, 2 C and Hf (the weighted mean of 8 such atoms, at 289.82 eV in r²SCAN, which lie from 289.61 to 289.94)", "eV": {"r²SCAN": -0.1, "RPBE": -0.24, "PBEsol": -0.06}, "initial-state_part_in_r²SCAN_eV": 1.82, "final-state_part_in_r²SCAN_eV": -1.92}], "in_r²SCAN": {"bader_charge_without_and_with_the_hole_e": [-0.16, -1.3], "species'_gain_of_bader_electrons_with_the_hole": 0.73, "range_of_the_like_atoms'_initial-state_shifts_from_this_one_eV": [-0.05, 0.2], "correction_for_the_hole's_images_already_included_eV": -0.03}}, {"line": "C 1s", "atom": "C7", "which_is": "C in C13H17HfO, bonded to 3 C and Hf", "atoms_like_it_with_itself": 2, "bond_lengths_ang": {"C": [1.42, 1.42, 1.49], "Hf": [2.63]}, "height_over_the_clean_face's_outermost_heavy_atom_ang": 3.5, "binding_energy_eV": {"r²SCAN": 284.74, "RPBE": 284.68, "PBEsol": 284.78}, "shifts": [{"from": "free Hf(MeCp)2Me(OMe)'s C bonded to 3 C and Hf", "eV": {"r²SCAN": -0.21, "RPBE": -0.35, "PBEsol": -0.16}, "initial-state_part_in_r²SCAN_eV": 1.89, "final-state_part_in_r²SCAN_eV": -2.1}], "in_r²SCAN": {"bader_charge_without_and_with_the_hole_e": [-0.16, -1.23], "species'_gain_of_bader_electrons_with_the_hole": 0.72, "range_of_the_like_atoms'_initial-state_shifts_from_this_one_eV": [0.0, 0.07], "correction_for_the_hole's_images_already_included_eV": -0.01}}, {"line": "C 1s", "atom": "C8", "which_is": "C in C13H17HfO, bonded to 3 H and C", "atoms_like_it_with_itself": 1, "bond_lengths_ang": {"H": [1.09, 1.09, 1.1], "C": [1.49]}, "height_over_the_clean_face's_outermost_heavy_atom_ang": 3.4, "binding_energy_eV": {"r²SCAN": 284.95, "RPBE": 284.91, "PBEsol": 284.82}, "shifts": [{"from": "free Hf(MeCp)2Me(OMe)'s C bonded to 3 H and C", "eV": {"r²SCAN": -0.5, "RPBE": -0.65, "PBEsol": -0.5}, "initial-state_part_in_r²SCAN_eV": 1.5, "final-state_part_in_r²SCAN_eV": -2.0}], "in_r²SCAN": {"bader_charge_without_and_with_the_hole_e": [0.06, -1.13], "species'_gain_of_bader_electrons_with_the_hole": 0.54, "correction_for_the_hole's_images_already_included_eV": -0.03}}, {"line": "C 1s", "atom": "C9", "which_is": "C in C13H17HfO, bonded to 3 H and C", "atoms_like_it_with_itself": 1, "bond_lengths_ang": {"H": [1.09, 1.1, 1.13], "C": [1.47]}, "height_over_the_clean_face's_outermost_heavy_atom_ang": 2.7, "binding_energy_eV": {"r²SCAN": 284.75, "RPBE": 284.71, "PBEsol": 284.66}, "shifts": [{"from": "free Hf(MeCp)2Me(OMe)'s C bonded to 3 H and C", "eV": {"r²SCAN": -0.7, "RPBE": -0.85, "PBEsol": -0.66}, "initial-state_part_in_r²SCAN_eV": 1.96, "final-state_part_in_r²SCAN_eV": -2.66}], "in_r²SCAN": {"bader_charge_without_and_with_the_hole_e": [0.0, -1.18], "species'_gain_of_bader_electrons_with_the_hole": 0.56, "correction_for_the_hole's_images_already_included_eV": -0.01}}, {"line": "Ru 3d5/2", "atom": "Ru10", "which_is": "surface Ru bonded to H and 9 Ru, and to C and Hf of the species", "atoms_like_it_with_itself": 1, "bond_lengths_ang": {"H": [2.01], "Ru": "2.62 to 2.79", "species C": [2.42], "species Hf": [3.24]}, "height_over_the_clean_face's_outermost_heavy_atom_ang": 0.1, "binding_energy_eV": {"r²SCAN": 279.71, "RPBE": 279.72, "PBEsol": 279.75}, "shifts": [{"from": "the substrate's own line", "eV": {"r²SCAN": -0.29, "RPBE": -0.28, "PBEsol": -0.25}, "initial-state_part_in_r²SCAN_eV": -0.23, "final-state_part_in_r²SCAN_eV": -0.06}], "in_r²SCAN": {"bader_charge_without_and_with_the_hole_e": [-0.01, -0.28], "correction_for_the_hole's_images_already_included_eV": 0.0}}, {"line": "Ru 3d5/2", "atom": "Ru11", "which_is": "surface Ru bonded to H and 9 Ru", "atoms_like_it_with_itself": 1, "bond_lengths_ang": {"H": [2.04], "Ru": "2.57 to 2.78"}, "height_over_the_clean_face's_outermost_heavy_atom_ang": 0.0, "binding_energy_eV": {"r²SCAN": 279.67, "RPBE": 279.68, "PBEsol": 279.71}, "shifts": [{"from": "the substrate's own line", "eV": {"r²SCAN": -0.33, "RPBE": -0.32, "PBEsol": -0.28}, "initial-state_part_in_r²SCAN_eV": -0.27, "final-state_part_in_r²SCAN_eV": -0.06}], "in_r²SCAN": {"bader_charge_without_and_with_the_hole_e": [0.01, -0.26], "correction_for_the_hole's_images_already_included_eV": 0.0}}, {"line": "Ru 3d5/2", "atom": "Ru12", "which_is": "surface Ru bonded to H and 9 Ru, and to C of the species", "atoms_like_it_with_itself": 1, "bond_lengths_ang": {"H": [1.92], "Ru": "2.62 to 2.75", "species C": [2.56]}, "height_over_the_clean_face's_outermost_heavy_atom_ang": 0.1, "binding_energy_eV": {"r²SCAN": 279.67, "RPBE": 279.68, "PBEsol": 279.71}, "shifts": [{"from": "the substrate's own line", "eV": {"r²SCAN": -0.32, "RPBE": -0.32, "PBEsol": -0.29}, "initial-state_part_in_r²SCAN_eV": -0.29, "final-state_part_in_r²SCAN_eV": -0.03}], "in_r²SCAN": {"bader_charge_without_and_with_the_hole_e": [-0.02, -0.28], "correction_for_the_hole's_images_already_included_eV": 0.0}}, {"line": "Ru 3d5/2", "atom": "Ru13", "which_is": "surface Ru bonded to 9 Ru, and to C of the species", "atoms_like_it_with_itself": 3, "bond_lengths_ang": {"Ru": "2.60 to 2.73", "species C": [2.28]}, "height_over_the_clean_face's_outermost_heavy_atom_ang": 0.0, "binding_energy_eV": {"r²SCAN": 279.7, "RPBE": 279.71, "PBEsol": 279.73}, "shifts": [{"from": "the substrate's own line", "eV": {"r²SCAN": -0.29, "RPBE": -0.29, "PBEsol": -0.27}, "initial-state_part_in_r²SCAN_eV": -0.23, "final-state_part_in_r²SCAN_eV": -0.06}], "in_r²SCAN": {"bader_charge_without_and_with_the_hole_e": [0.05, -0.23], "range_of_the_like_atoms'_initial-state_shifts_from_this_one_eV": [-0.02, 0.04], "correction_for_the_hole's_images_already_included_eV": 0.0}}], "agreement_of_the_functionals": {"shifts_whose_sign_they_agree_on": 11, "shifts_whose_sign_they_disagree_on": 0, "other_shifts_within_0.1_eV_of_zero_in_one_or_more": 2, "their_mean_span": "0.14 eV, or 38% of the shifts' mean size"}, "clean_face's_top_atoms'_binding_energies_in_r²SCAN_eV": ["Ru bonded to 9 Ru, 0.0 Å deep: 279.65", "Ru bonded to 12 Ru, 2.0 Å deep: 280.16"], "structure": {"about": "In Å, with z along the outward normal. The atoms with lines are numbered, and the rest of the species and the slab's nearest atoms follow.", "cell_ang": [[13.485, 0.0, 0.0], [-6.743, 11.678, 0.0], [0.0, 0.0, 22.0]], "atoms": ["Hf1 0.00 0.00 0.00", "O2 0.12 2.00 -0.32", "C3 0.62 -4.42 -0.85", "C4 2.43 -0.54 -0.08", "C5 0.14 3.18 0.45", "C6 -1.38 -1.31 1.64", "C7 -2.38 0.64 0.91", "C8 -2.93 2.02 0.88", "C9 3.25 1.90 0.12", "Ru10 2.05 -0.44 -2.47", "Ru11 3.41 1.94 -2.53", "Ru12 -3.31 -0.41 -2.49", "Ru13 2.04 -5.10 -2.51", "C 1.90 0.56 1.85", "C 2.54 0.70 0.61", "C 1.82 -1.48 0.83", "C 1.51 -0.79 2.00", "H 1.77 1.34 2.59", "H 2.66 2.42 -0.69", "H 4.25 1.63 -0.26", "H 3.38 2.67 0.88", "H 3.18 -0.88 -0.86", "H 1.75 -2.54 0.66", "H 1.05 -1.21 2.89", "C -1.55 0.08 1.92", "C -2.68 -0.41 -0.01", "C -2.07 -1.60 0.46", "H -1.20 0.61 2.79", "H -4.02 1.99 0.81", "H -2.60 2.58 0.00", "H -2.65 2.58 1.77", "H -3.64 -0.39 -0.60", "H -2.19 -2.59 0.02", "H -0.86 -2.03 2.25", "H -0.26 -4.99 -0.46", "H 1.53 -4.90 -0.40", "H 0.52 -3.40 -0.43", "H -0.57 3.91 0.03", "H 1.14 3.63 0.45", "H -0.16 2.95 1.48", "Ru -0.67 -5.12 -2.52", "Ru 0.67 -2.79 -2.52", "Ru 0.63 1.96 -2.48", "Ru 4.81 -0.44 -2.57", "Ru 4.74 2.69 -4.60", "Ru 3.43 -2.78 -2.57", "Ru 2.03 2.69 -4.58", "Ru 3.39 0.36 -4.59", "Ru 3.39 -4.32 -4.59", "Ru -2.03 -2.76 -2.57", "Ru 2.04 -6.65 -4.61", "Ru 2.03 -1.98 -4.59", "Ru -2.00 0.36 -4.63", "Ru 0.69 -4.32 -4.63", "Ru -3.36 -1.98 -4.60", "Ru 0.69 0.35 -4.57", "Ru 6.07 -7.39 -2.56", "Ru -4.70 0.35 -4.60", "Ru -0.65 -0.46 -2.56", "Ru -2.03 1.94 -2.58", "Ru 4.75 4.27 -2.56", "Ru 6.10 1.92 -2.56", "Ru 3.39 -7.43 -2.56", "Ru 4.74 -5.09 -2.55"]}, "run_times": ["the ground state of a slab in VASP, in PBEsol and then RPBE and then r²SCAN (136 atoms): 4,712 s on 16 vCPUs (Intel Xeon).", "a core hole of a slab in VASP, in PBEsol and then RPBE and then r²SCAN, 13 runs (136 atoms): 3,919 to 8,988 s each on 16 vCPUs (AMD EPYC, Intel Xeon)."]}